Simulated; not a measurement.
{"material": "amorphous Sc₀.₆Si₀.₄O₁.₇ on 4H-SiC", "family": "amorphous insulators on GaN and silicon carbide", "design": {"channel": "4H-SiC", "host": "Sc", "guest": "Si", "share": 0.4, "nitrogen": 0}, "what": "one periodic stack of amorphous Sc₀.₆Si₀.₄O₁.₇ and 4H-SiC(0001), with two interfaces", "formula": "Sc24C120H24O80Si136", "method": "Quenched from the melt with the learned potential PET-MAD, and partly relaxed in r²SCAN with the channel's inner planes held. The barriers use this stack's line-up, HSE06 edges for the channel, and dielectric-dependent PBE0 edges for the vibrating glass. The channel is two mirrored halves, whose backs are capped with hydrogen and face each other across a gap.", "check_against_measurements": {"summary": "Barriers for holes were compared with 18 photoemission values from three groups, mostly of simple oxides on GaN. A change of insulator within one group's values was 0.63 eV off, against 1.03 eV for predicting no change, but among the metal oxides alone it was hardly better than predicting no change. Barriers for electrons failed the same check (1.6 eV off, no better than no change), and oxynitrides, the interface's own dipole and the other properties are unchecked.", "properties": {"barrier for holes": {"bar": "missed, with an error in a change of 0.63 eV, where 0.5 was allowed and predicting no change gives 1.03", "least_change_taken_as_resolved": "0.65 eV"}}, "failed": {"barrier for electrons": "an error in a change of 1.63 eV, against a bar of 0.50 and 1.60 for predicting no change"}}, "known_limit": "Against 12 measured cases on GaN and SiC, ten of this method's conduction edges were within about 0.8 eV, as often high as low. MgO's was about 3 eV too low, and that of an oxide of Al and Ti 1.5 eV too high. So a change in the barrier for electrons between insulators was no better than predicting none.", "caveats": ["By our own rule, a cell is partly crystallised if its cations' strongest Bragg peak is over half a perfect crystal's. Glassy ones have 0.15 to 0.4 of it, and some lie between.", "The hybrid's gaps of these glasses can miss those of real films by about 2 eV either way. Silica's is 9.9 eV against a measured 8.9 (Afanas'ev and Stesmans, 2000), and MgO's barriers on GaN are 2.3 eV for holes and 0.1 for electrons, against a measured 1.2 and 2.8 (Supardan and colleagues, 2019)."], "quench_ps": 13.8, "partly_crystallised": false, "strongest_bragg_peak_of_the_cations": 0.313, "barriers_ev": {"electrons": 1.284, "holes": 2.624}, "r2scan_gap_at_one_k_point_ev": 2.691, "largest_force_left_ev_angstrom": 0.218, "structure_from_learned_potential": {"lattice_angstrom": [[9.228, 5.328, 0.0], [-9.228, 5.328, 0.0], [0.0, 0.0, 47.052]], "sites_fractional": [["Si", 0.0096, 0.5056, 0.5804], ["Si", 0.1694, 0.8423, 0.5834], ["Si", 0.0007, 0.0049, 0.5824], ["Si", 0.1615, 0.3348, 0.5821], ["Si", 0.3376, 0.6776, 0.5834], ["Si", 0.3321, 0.1733, 0.5821], ["Si", 0.4989, 0.504, 0.5846], ["Si", 0.6667, 0.8362, 0.5828], ["Si", 0.5033, 0.0089, 0.5836], ["Si", 0.6653, 0.3379, 0.5804], ["Si", 0.8358, 0.6671, 0.5823], ["Si", 0.8296, 0.1704, 0.5828], ["C", 0.1713, 0.6756, 0.5691], ["C", 0.3355, 0.0068, 0.5695], ["C", 0.1655, 0.1707, 0.5689], ["C", 0.332, 0.5048, 0.5706], ["C", 0.503, 0.8407, 0.5695], ["C", 0.4986, 0.339, 0.5689], ["C", 0.6674, 0.6681, 0.5698], ["C", 0.8332, 0.0036, 0.5696], ["C", 0.6657, 0.1712, 0.5685], ["C", 0.8384, 0.5028, 0.569], ["C", 0.0007, 0.837, 0.5694], ["C", 0.998, 0.3349, 0.5682], ["Si", 0.1679, 0.6686, 0.5289], ["Si", 0.3339, 0.0011, 0.5293], ["Si", 0.1663, 0.1673, 0.5288], ["Si", 0.3333, 0.501, 0.5297], ["Si", 0.5005, 0.8347, 0.5293], ["Si", 0.4993, 0.3344, 0.5289], ["Si", 0.6665, 0.6667, 0.5294], ["Si", 0.8331, 0.0004, 0.5293], ["Si", 0.6661, 0.1668, 0.5288], ["Si", 0.8344, 0.5005, 0.5287], ["Si", 0.0001, 0.8339, 0.5292], ["Si", 0.9994, 0.3332, 0.5285], ["C", 0.1667, 0.5, 0.5157], ["C", 0.3333, 0.8333, 0.5157], ["C", 0.1667, 1.0, 0.5157], ["C", 0.3333, 0.3333, 0.5157], ["C", 0.5, 0.6667, 0.5157], ["C", 0.5, 0.1667, 0.5157], ["C", 0.6667, 0.5, 0.5157], ["C", 0.8333, 0.8333, 0.5157], ["C", 0.6667, 1.0, 0.5157], ["C", 0.8333, 0.3333, 0.5157], ["C", 0.0, 0.6667, 0.5157], ["C", 0.0, 0.1667, 0.5157], ["Si", 0.1667, 0.5, 0.4754], ["Si", 0.3333, 0.8333, 0.4754], ["Si", 0.1667, 1.0, 0.4754], ["Si", 0.3333, 0.3333, 0.4754], ["Si", 0.5, 0.6667, 0.4754], ["Si", 0.5, 0.1667, 0.4754], ["Si", 0.6667, 0.5, 0.4754], ["Si", 0.8333, 0.8333, 0.4754], ["Si", 0.6667, 1.0, 0.4754], ["Si", 0.8333, 0.3333, 0.4754], ["Si", 0.0, 0.6667, 0.4754], ["Si", 0.0, 0.1667, 0.4754], ["C", 0.1667, 0.6667, 0.462], ["C", 0.3333, 0.0, 0.462], ["C", 0.1667, 0.1667, 0.462], ["C", 0.3333, 0.5, 0.462], ["C", 0.5, 0.8333, 0.462], ["C", 0.5, 0.3333, 0.462], ["C", 0.6667, 0.6667, 0.462], ["C", 0.8333, 0.0, 0.462], ["C", 0.6667, 0.1667, 0.462], ["C", 0.8333, 0.5, 0.462], ["C", 0.0, 0.8333, 0.462], ["C", 0.0, 0.3333, 0.462], ["Si", 0.1667, 0.6667, 0.4219], ["Si", 0.3333, 0.0, 0.4219], ["Si", 0.1667, 0.1667, 0.4219], ["Si", 0.3333, 0.5, 0.4219], ["Si", 0.5, 0.8333, 0.4219], ["Si", 0.5, 0.3333, 0.4219], ["Si", 0.6667, 0.6667, 0.4219], ["Si", 0.8333, 0.0, 0.4219], ["Si", 0.6667, 0.1667, 0.4219], ["Si", 0.8333, 0.5, 0.4219], ["Si", 0.0, 0.8333, 0.4219], ["Si", 0.0, 0.3333, 0.4219], ["C", 1.0, 0.5, 0.4086], ["C", 0.1667, 0.8333, 0.4086], ["C", 0.0, 0.0, 0.4086], ["C", 0.1667, 0.3333, 0.4086], ["C", 0.3333, 0.6667, 0.4086], ["C", 0.3333, 0.1667, 0.4086], ["C", 0.5, 0.5, 0.4086], ["C", 0.6667, 0.8333, 0.4086], ["C", 0.5, 1.0, 0.4086], ["C", 0.6667, 0.3333, 0.4086], ["C", 0.8333, 0.6667, 0.4086], ["C", 0.8333, 0.1667, 0.4086], ["Si", 1.0, 0.5, 0.3684], ["Si", 0.1667, 0.8333, 0.3684], ["Si", 0.0, 0.0, 0.3684], ["Si", 0.1667, 0.3333, 0.3684], ["Si", 0.3333, 0.6667, 0.3684], ["Si", 0.3333, 0.1667, 0.3684], ["Si", 0.5, 0.5, 0.3684], ["Si", 0.6667, 0.8333, 0.3684], ["Si", 0.5, 1.0, 0.3684], ["Si", 0.6667, 0.3333, 0.3684], ["Si", 0.8333, 0.6667, 0.3684], ["Si", 0.8333, 0.1667, 0.3684], ["C", 0.1667, 0.6667, 0.355], ["C", 0.3333, 0.0, 0.355], ["C", 0.1667, 0.1667, 0.355], ["C", 0.3333, 0.5, 0.355], ["C", 0.5, 0.8333, 0.355], ["C", 0.5, 0.3333, 0.355], ["C", 0.6667, 0.6667, 0.355], ["C", 0.8333, 0.0, 0.355], ["C", 0.6667, 0.1667, 0.355], ["C", 0.8333, 0.5, 0.355], ["C", 0.0, 0.8333, 0.355], ["C", 0.0, 0.3333, 0.355], ["H", 0.1667, 0.6667, 0.3322], ["H", 0.3333, 0.0, 0.3322], ["H", 0.1667, 0.1667, 0.3322], ["H", 0.3333, 0.5, 0.3322], ["H", 0.5, 0.8333, 0.3322], ["H", 0.5, 0.3333, 0.3322], ["H", 0.6667, 0.6667, 0.3322], ["H", 0.8333, 0.0, 0.3322], ["H", 0.6667, 0.1667, 0.3322], ["H", 0.8333, 0.5, 0.3322], ["H", 0.0, 0.8333, 0.3322], ["H", 0.0, 0.3333, 0.3322], ["Si", 0.0045, 0.5011, 0.9981], ["Si", 0.1666, 0.8291, 0.9967], ["Si", 0.0009, 0.9983, 0.9998], ["Si", 0.1732, 0.3388, 0.9965], ["Si", 0.3369, 0.669, 0.9991], ["Si", 0.3382, 0.1686, 0.9992], ["Si", 0.5006, 0.4993, 0.0021], ["Si", 0.67, 0.8324, 0.0014], ["Si", 0.5043, 0.0041, 0.9992], ["Si", 0.6689, 0.3351, 0.0046], ["Si", 0.8353, 0.6674, 0.0013], ["Si", 0.8324, 0.1643, 0.9999], ["C", 0.1688, 0.6665, 0.0125], ["C", 0.3337, 0.9989, 0.0114], ["C", 0.1692, 0.1681, 0.0109], ["C", 0.3354, 0.5018, 0.0134], ["C", 0.5036, 0.8363, 0.0126], ["C", 0.4998, 0.3327, 0.0153], ["C", 0.6675, 0.665, 0.0145], ["C", 0.8361, 0.0008, 0.0139], ["C", 0.6689, 0.1675, 0.0145], ["C", 0.8388, 0.5025, 0.0136], ["C", 0.0036, 0.8336, 0.0132], ["C", 0.0024, 0.3327, 0.0114], ["Si", 0.1668, 0.6666, 0.0528], ["Si", 0.3328, 0.9993, 0.0526], ["Si", 0.1671, 0.1672, 0.0525], ["Si", 0.333, 0.5002, 0.0533], ["Si", 0.5003, 0.8338, 0.0532], ["Si", 0.499, 0.3328, 0.0546], ["Si", 0.6667, 0.6664, 0.0542], ["Si", 0.8341, 0.0005, 0.0537], ["Si", 0.6669, 0.1661, 0.0541], ["Si", 0.8353, 0.5012, 0.0539], ["Si", 0.0012, 0.8336, 0.0533], ["Si", 0.001, 0.3335, 0.0525], ["C", 0.1667, 0.5, 0.0668], ["C", 0.3333, 0.8333, 0.0668], ["C", 0.1667, 1.0, 0.0668], ["C", 0.3333, 0.3333, 0.0668], ["C", 0.5, 0.6667, 0.0668], ["C", 0.5, 0.1667, 0.0668], ["C", 0.6667, 0.5, 0.0668], ["C", 0.8333, 0.8333, 0.0668], ["C", 0.6667, 1.0, 0.0668], ["C", 0.8333, 0.3333, 0.0668], ["C", 0.0, 0.6667, 0.0668], ["C", 0.0, 0.1667, 0.0668], ["Si", 0.1667, 0.5, 0.107], ["Si", 0.3333, 0.8333, 0.107], ["Si", 0.1667, 1.0, 0.107], ["Si", 0.3333, 0.3333, 0.107], ["Si", 0.5, 0.6667, 0.107], ["Si", 0.5, 0.1667, 0.107], ["Si", 0.6667, 0.5, 0.107], ["Si", 0.8333, 0.8333, 0.107], ["Si", 0.6667, 1.0, 0.107], ["Si", 0.8333, 0.3333, 0.107], ["Si", 0.0, 0.6667, 0.107], ["Si", 0.0, 0.1667, 0.107], ["C", 0.1667, 0.6667, 0.1204], ["C", 0.3333, 0.0, 0.1204], ["C", 0.1667, 0.1667, 0.1204], ["C", 0.3333, 0.5, 0.1204], ["C", 0.5, 0.8333, 0.1204], ["C", 0.5, 0.3333, 0.1204], ["C", 0.6667, 0.6667, 0.1204], ["C", 0.8333, 0.0, 0.1204], ["C", 0.6667, 0.1667, 0.1204], ["C", 0.8333, 0.5, 0.1204], ["C", 0.0, 0.8333, 0.1204], ["C", 0.0, 0.3333, 0.1204], ["Si", 0.1667, 0.6667, 0.1605], ["Si", 0.3333, 0.0, 0.1605], ["Si", 0.1667, 0.1667, 0.1605], ["Si", 0.3333, 0.5, 0.1605], ["Si", 0.5, 0.8333, 0.1605], ["Si", 0.5, 0.3333, 0.1605], ["Si", 0.6667, 0.6667, 0.1605], ["Si", 0.8333, 0.0, 0.1605], ["Si", 0.6667, 0.1667, 0.1605], ["Si", 0.8333, 0.5, 0.1605], ["Si", 0.0, 0.8333, 0.1605], ["Si", 0.0, 0.3333, 0.1605], ["C", 1.0, 0.5, 0.1738], ["C", 0.1667, 0.8333, 0.1738], ["C", 0.0, 0.0, 0.1738], ["C", 0.1667, 0.3333, 0.1738], ["C", 0.3333, 0.6667, 0.1738], ["C", 0.3333, 0.1667, 0.1738], ["C", 0.5, 0.5, 0.1738], ["C", 0.6667, 0.8333, 0.1738], ["C", 0.5, 1.0, 0.1738], ["C", 0.6667, 0.3333, 0.1738], ["C", 0.8333, 0.6667, 0.1738], ["C", 0.8333, 0.1667, 0.1738], ["Si", 1.0, 0.5, 0.214], ["Si", 0.1667, 0.8333, 0.214], ["Si", 0.0, 0.0, 0.214], ["Si", 0.1667, 0.3333, 0.214], ["Si", 0.3333, 0.6667, 0.214], ["Si", 0.3333, 0.1667, 0.214], ["Si", 0.5, 0.5, 0.214], ["Si", 0.6667, 0.8333, 0.214], ["Si", 0.5, 1.0, 0.214], ["Si", 0.6667, 0.3333, 0.214], ["Si", 0.8333, 0.6667, 0.214], ["Si", 0.8333, 0.1667, 0.214], ["C", 0.1667, 0.6667, 0.2275], ["C", 0.3333, 0.0, 0.2275], ["C", 0.1667, 0.1667, 0.2275], ["C", 0.3333, 0.5, 0.2275], ["C", 0.5, 0.8333, 0.2275], ["C", 0.5, 0.3333, 0.2275], ["C", 0.6667, 0.6667, 0.2275], ["C", 0.8333, 0.0, 0.2275], ["C", 0.6667, 0.1667, 0.2275], ["C", 0.8333, 0.5, 0.2275], ["C", 0.0, 0.8333, 0.2275], ["C", 0.0, 0.3333, 0.2275], ["H", 0.1667, 0.6667, 0.2502], ["H", 0.3333, 0.0, 0.2502], ["H", 0.1667, 0.1667, 0.2502], ["H", 0.3333, 0.5, 0.2502], ["H", 0.5, 0.8333, 0.2502], ["H", 0.5, 0.3333, 0.2502], ["H", 0.6667, 0.6667, 0.2502], ["H", 0.8333, 0.0, 0.2502], ["H", 0.6667, 0.1667, 0.2502], ["H", 0.8333, 0.5, 0.2502], ["H", 0.0, 0.8333, 0.2502], ["H", 0.0, 0.3333, 0.2502], ["O", 0.8998, 0.5698, 0.915], ["Sc", 0.6407, 0.8115, 0.9003], ["O", 0.6587, 0.8451, 0.7095], ["O", 0.4391, 0.3178, 0.6816], ["O", 0.494, 0.5081, 0.6193], ["O", 0.2402, 0.7841, 0.8319], ["O", 0.9935, 0.2971, 0.7123], ["O", 0.6915, 0.8261, 0.9671], ["O", 0.7294, 0.6294, 0.8678], ["O", 0.5236, 0.0665, 0.7786], ["O", 0.599, 0.0675, 0.7015], ["O", 0.5845, 0.3811, 0.9227], ["Si", 0.7949, 0.7621, 0.8466], ["Sc", 0.8151, 0.3935, 0.9378], ["Si", 0.2863, 0.1975, 0.8386], ["O", 0.9536, 0.209, 0.7699], ["O", 0.9766, 0.9723, 0.9649], ["O", 0.1354, 0.2017, 0.8362], ["Sc", 0.713, 0.5822, 0.9076], ["Sc", 0.3341, 0.8699, 0.645], ["O", 0.3557, 0.059, 0.662], ["Sc", 0.8697, 0.3935, 0.6995], ["O", 0.6623, 0.3507, 0.6149], ["Si", 0.9667, 0.1456, 0.6964], ["O", 0.524, 0.0252, 0.9648], ["O", 0.4164, 0.7859, 0.7883], ["Sc", 0.1, 0.1606, 0.7963], ["Si", 0.5427, 0.8954, 0.7009], ["Sc", 0.1702, 0.0579, 0.6479], ["O", 0.4045, 0.8024, 0.7205], ["Si", 0.0205, 0.7475, 0.6823], ["O", 0.9607, 0.3749, 0.6595], ["Sc", 0.3601, 0.0906, 0.77], ["O", 0.2455, 0.3799, 0.7842], ["O", 0.8419, 0.0728, 0.673], ["O", 0.8665, 0.5721, 0.7727], ["O", 0.1203, 0.1729, 0.6821], ["O", 0.1306, 0.5897, 0.7883], ["O", 0.7735, 0.8993, 0.8602], ["Si", 0.0343, 0.6382, 0.767], ["O", 0.2075, 0.1663, 0.7574], ["O", 0.3244, 0.1848, 0.6169], ["O", 0.1356, 0.8161, 0.7642], ["O", 0.6961, 0.7073, 0.6671], ["Sc", 0.693, 0.097, 0.6515], ["O", 0.4232, 0.3613, 0.8378], ["O", 0.6877, 0.2866, 0.6653], ["O", 0.0091, 0.8668, 0.6631], ["O", 0.1311, 0.3251, 0.6167], ["O", 0.6258, 0.9391, 0.9245], ["Sc", 0.8413, 0.4654, 0.6392], ["Sc", 0.2271, 0.8009, 0.7228], ["O", 0.8073, 0.15, 0.9652], ["Sc", 0.3391, 0.5323, 0.9376], ["O", 0.9963, 0.5008, 0.9632], ["O", 0.4626, 0.5953, 0.689], ["Sc", 0.2847, 0.6872, 0.872], ["Sc", 0.4366, 0.5118, 0.8139], ["O", 0.1575, 0.8134, 0.9624], ["O", 0.8425, 0.6573, 0.6174], ["O", 0.9425, 0.9639, 0.7747], ["Si", 0.273, 0.6916, 0.8089], ["Si", 0.3497, 0.3527, 0.7586], ["O", 0.2446, 0.4938, 0.658], ["Sc", 0.6763, 0.4848, 0.751], ["O", 0.8294, 0.6804, 0.9662], ["Sc", 0.1142, 0.6796, 0.9289], ["O", 0.6855, 0.618, 0.7224], ["Sc", 0.3022, 0.3905, 0.6896], ["Sc", 0.4963, 0.2628, 0.6452], ["O", 0.6589, 0.3451, 0.9696], ["Sc", 0.4806, 0.6566, 0.6455], ["Si", 0.8335, 0.8274, 0.9533], ["O", 0.18, 0.7819, 0.8884], ["O", 0.2788, 0.1215, 0.8066], ["Si", 0.5658, 0.9477, 0.786], ["O", 0.1805, 0.763, 0.6789], ["O", 0.5025, 0.4875, 0.7747], ["O", 0.6445, 0.723, 0.8248], ["O", 0.8981, 0.5799, 0.6765], ["O", 0.6656, 0.8272, 0.6178], ["O", 0.1967, 0.3608, 0.9626], ["O", 0.2866, 0.4106, 0.7322], ["Sc", 0.8348, 0.8226, 0.6382], ["O", 0.8153, 0.1725, 0.6169], ["O", 0.2278, 0.5832, 0.9091], ["Si", 0.5173, 0.344, 0.9538], ["O", 0.3059, 0.0168, 0.7282], ["O", 0.4632, 0.2886, 0.7467], ["O", 0.6371, 0.9723, 0.818], ["O", 0.5108, 0.864, 0.6656], ["O", 0.5055, 0.8084, 0.865], ["O", 0.0177, 0.7948, 0.7147], ["Si", 0.0991, 0.4247, 0.6388], ["Si", 0.6314, 0.6877, 0.6993], ["O", 0.7081, 0.352, 0.7238], ["O", 0.3437, 0.672, 0.9648], ["O", 0.6917, 0.9618, 0.764], ["O", 0.7063, 0.2058, 0.9213], ["O", 0.2796, 0.0844, 0.8617], ["O", 0.817, 0.8057, 0.9195], ["O", 0.9276, 0.0381, 0.7254], ["O", 0.1817, 0.8581, 0.6179], ["O", 0.5246, 0.6113, 0.9129], ["O", 0.5015, 0.4808, 0.9666], ["Sc", 0.107, 0.4016, 0.7521], ["O", 0.9559, 0.8217, 0.8367], ["Si", 0.663, 0.0764, 0.9433], ["Si", 0.6275, 0.8568, 0.8407], ["Sc", 0.1499, 0.8802, 0.8552], ["O", 0.3475, 0.6993, 0.6181], ["O", 0.0616, 0.5647, 0.7373], ["O", 0.0323, 0.5079, 0.6162], ["Si", 0.8641, 0.0412, 0.7583], ["Sc", 0.0734, 0.9601, 0.7415], ["O", 0.3094, 0.592, 0.8297], ["Sc", 0.5038, 0.195, 0.7081], ["O", 0.373, 0.1978, 0.9643], ["O", 0.0045, 0.0034, 0.6173], ["O", 0.5099, 0.0208, 0.6187]]}, "structure_after_r2scan": {"lattice_angstrom": [[9.228, 5.328, 0.0], [-9.228, 5.328, 0.0], [0.0, 0.0, 47.052]], "sites_fractional": [["Si", 0.0066, 0.5, 0.5813], ["Si", 0.1654, 0.8369, 0.5832], ["Si", 0.9972, 0.9985, 0.5826], ["Si", 0.1596, 0.3293, 0.5817], ["Si", 0.3342, 0.6703, 0.5833], ["Si", 0.3293, 0.1675, 0.5823], ["Si", 0.4967, 0.5017, 0.5838], ["Si", 0.666, 0.8356, 0.5827], ["Si", 0.4979, 0.0024, 0.5828], ["Si", 0.6609, 0.3328, 0.5809], ["Si", 0.8329, 0.6625, 0.5819], ["Si", 0.8292, 0.1687, 0.5813], ["C", 0.168, 0.6706, 0.5697], ["C", 0.332, 0.0017, 0.5693], ["C", 0.1633, 0.1654, 0.5692], ["C", 0.3291, 0.5, 0.5701], ["C", 0.4999, 0.8356, 0.5696], ["C", 0.4956, 0.3352, 0.5691], ["C", 0.6658, 0.6672, 0.5698], ["C", 0.8323, 0.0014, 0.5694], ["C", 0.6621, 0.1668, 0.5684], ["C", 0.835, 0.4971, 0.5694], ["C", 0.9984, 0.8327, 0.5691], ["C", 0.9977, 0.3326, 0.5678], ["Si", 0.1671, 0.6676, 0.5291], ["Si", 0.3333, 0.0003, 0.5291], ["Si", 0.166, 0.1662, 0.5289], ["Si", 0.3326, 0.5001, 0.5294], ["Si", 0.5001, 0.8337, 0.5292], ["Si", 0.4987, 0.3336, 0.529], ["Si", 0.6663, 0.6669, 0.5294], ["Si", 0.8332, 0.9999, 0.5291], ["Si", 0.6654, 0.1662, 0.5287], ["Si", 0.8341, 0.4993, 0.5289], ["Si", 0.9999, 0.8333, 0.5291], ["Si", 0.9994, 0.3331, 0.5283], ["C", 0.1667, 0.5, 0.5157], ["C", 0.3333, 0.8333, 0.5157], ["C", 0.1667, 1.0, 0.5157], ["C", 0.3333, 0.3333, 0.5157], ["C", 0.5, 0.6667, 0.5157], ["C", 0.5, 0.1667, 0.5157], ["C", 0.6667, 0.5, 0.5157], ["C", 0.8333, 0.8333, 0.5157], ["C", 0.6667, 1.0, 0.5157], ["C", 0.8333, 0.3333, 0.5157], ["C", 0.0, 0.6667, 0.5157], ["C", 0.0, 0.1667, 0.5157], ["Si", 0.1667, 0.5, 0.4754], ["Si", 0.3333, 0.8333, 0.4754], ["Si", 0.1667, 1.0, 0.4754], ["Si", 0.3333, 0.3333, 0.4754], ["Si", 0.5, 0.6667, 0.4754], ["Si", 0.5, 0.1667, 0.4754], ["Si", 0.6667, 0.5, 0.4754], ["Si", 0.8333, 0.8333, 0.4754], ["Si", 0.6667, 1.0, 0.4754], ["Si", 0.8333, 0.3333, 0.4754], ["Si", 0.0, 0.6667, 0.4754], ["Si", 0.0, 0.1667, 0.4754], ["C", 0.1667, 0.6667, 0.462], ["C", 0.3333, 0.0, 0.462], ["C", 0.1667, 0.1667, 0.462], ["C", 0.3333, 0.5, 0.462], ["C", 0.5, 0.8333, 0.462], ["C", 0.5, 0.3333, 0.462], ["C", 0.6667, 0.6667, 0.462], ["C", 0.8333, 0.0, 0.462], ["C", 0.6667, 0.1667, 0.462], ["C", 0.8333, 0.5, 0.462], ["C", 0.0, 0.8333, 0.462], ["C", 0.0, 0.3333, 0.462], ["Si", 0.1667, 0.6667, 0.4219], ["Si", 0.3333, 0.0, 0.4219], ["Si", 0.1667, 0.1667, 0.4219], ["Si", 0.3333, 0.5, 0.4219], ["Si", 0.5, 0.8333, 0.4219], ["Si", 0.5, 0.3333, 0.4219], ["Si", 0.6667, 0.6667, 0.4219], ["Si", 0.8333, 0.0, 0.4219], ["Si", 0.6667, 0.1667, 0.4219], ["Si", 0.8333, 0.5, 0.4219], ["Si", 0.0, 0.8333, 0.4219], ["Si", 0.0, 0.3333, 0.4219], ["C", 1.0, 0.5, 0.4086], ["C", 0.1667, 0.8333, 0.4086], ["C", 0.0, 0.0, 0.4086], ["C", 0.1667, 0.3333, 0.4086], ["C", 0.3333, 0.6667, 0.4086], ["C", 0.3333, 0.1667, 0.4086], ["C", 0.5, 0.5, 0.4086], ["C", 0.6667, 0.8333, 0.4086], ["C", 0.5, 1.0, 0.4086], ["C", 0.6667, 0.3333, 0.4086], ["C", 0.8333, 0.6667, 0.4086], ["C", 0.8333, 0.1667, 0.4086], ["Si", 1.0, 0.5, 0.3684], ["Si", 0.1667, 0.8333, 0.3684], ["Si", 0.0, 0.0, 0.3684], ["Si", 0.1667, 0.3333, 0.3684], ["Si", 0.3333, 0.6667, 0.3684], ["Si", 0.3333, 0.1667, 0.3684], ["Si", 0.5, 0.5, 0.3684], ["Si", 0.6667, 0.8333, 0.3684], ["Si", 0.5, 1.0, 0.3684], ["Si", 0.6667, 0.3333, 0.3684], ["Si", 0.8333, 0.6667, 0.3684], ["Si", 0.8333, 0.1667, 0.3684], ["C", 0.1667, 0.6667, 0.355], ["C", 0.3333, 0.0, 0.355], ["C", 0.1667, 0.1667, 0.355], ["C", 0.3333, 0.5, 0.355], ["C", 0.5, 0.8333, 0.355], ["C", 0.5, 0.3333, 0.355], ["C", 0.6667, 0.6667, 0.355], ["C", 0.8333, 0.0, 0.355], ["C", 0.6667, 0.1667, 0.355], ["C", 0.8333, 0.5, 0.355], ["C", 0.0, 0.8333, 0.355], ["C", 0.0, 0.3333, 0.355], ["H", 0.1667, 0.6667, 0.3322], ["H", 0.3333, 0.0, 0.3322], ["H", 0.1667, 0.1667, 0.3322], ["H", 0.3333, 0.5, 0.3322], ["H", 0.5, 0.8333, 0.3322], ["H", 0.5, 0.3333, 0.3322], ["H", 0.6667, 0.6667, 0.3322], ["H", 0.8333, 0.0, 0.3322], ["H", 0.6667, 0.1667, 0.3322], ["H", 0.8333, 0.5, 0.3322], ["H", 0.0, 0.8333, 0.3322], ["H", 0.0, 0.3333, 0.3322], ["Si", 0.0052, 0.5, 0.9992], ["Si", 0.1651, 0.8275, 0.9973], ["Si", 0.9993, 0.9968, 0.9997], ["Si", 0.1714, 0.3355, 0.9972], ["Si", 0.3357, 0.6669, 0.9993], ["Si", 0.3363, 0.1655, 0.9998], ["Si", 0.4994, 0.4971, 0.0023], ["Si", 0.6689, 0.8308, 0.0013], ["Si", 0.5023, 0.0005, 0.9997], ["Si", 0.6672, 0.3344, 0.0037], ["Si", 0.834, 0.6661, 0.0014], ["Si", 0.8306, 0.1643, 0.9997], ["C", 0.1687, 0.6657, 0.0129], ["C", 0.3326, 0.9967, 0.0117], ["C", 0.1677, 0.1655, 0.0113], ["C", 0.3343, 0.4999, 0.0135], ["C", 0.5026, 0.834, 0.0128], ["C", 0.4993, 0.3312, 0.0153], ["C", 0.6663, 0.6635, 0.0145], ["C", 0.8346, 0.0006, 0.0134], ["C", 0.6671, 0.1667, 0.0141], ["C", 0.8374, 0.5008, 0.0134], ["C", 0.0021, 0.8325, 0.0133], ["C", 0.0009, 0.3306, 0.0117], ["Si", 0.1669, 0.6665, 0.053], ["Si", 0.3326, 0.9988, 0.0527], ["Si", 0.1666, 0.1664, 0.0526], ["Si", 0.333, 0.4999, 0.0533], ["Si", 0.5002, 0.8333, 0.0532], ["Si", 0.4992, 0.3326, 0.0545], ["Si", 0.6663, 0.666, 0.0541], ["Si", 0.8338, 0.0006, 0.0535], ["Si", 0.6667, 0.1662, 0.0539], ["Si", 0.8348, 0.5007, 0.0537], ["Si", 0.001, 0.8333, 0.0532], ["Si", 0.0005, 0.3327, 0.0526], ["C", 0.1667, 0.5, 0.0668], ["C", 0.3333, 0.8333, 0.0668], ["C", 0.1667, 1.0, 0.0668], ["C", 0.3333, 0.3333, 0.0668], ["C", 0.5, 0.6667, 0.0668], ["C", 0.5, 0.1667, 0.0668], ["C", 0.6667, 0.5, 0.0668], ["C", 0.8333, 0.8333, 0.0668], ["C", 0.6667, 1.0, 0.0668], ["C", 0.8333, 0.3333, 0.0668], ["C", 0.0, 0.6667, 0.0668], ["C", 0.0, 0.1667, 0.0668], ["Si", 0.1667, 0.5, 0.107], ["Si", 0.3333, 0.8333, 0.107], ["Si", 0.1667, 1.0, 0.107], ["Si", 0.3333, 0.3333, 0.107], ["Si", 0.5, 0.6667, 0.107], ["Si", 0.5, 0.1667, 0.107], ["Si", 0.6667, 0.5, 0.107], ["Si", 0.8333, 0.8333, 0.107], ["Si", 0.6667, 1.0, 0.107], ["Si", 0.8333, 0.3333, 0.107], ["Si", 0.0, 0.6667, 0.107], ["Si", 0.0, 0.1667, 0.107], ["C", 0.1667, 0.6667, 0.1204], ["C", 0.3333, 0.0, 0.1204], ["C", 0.1667, 0.1667, 0.1204], ["C", 0.3333, 0.5, 0.1204], ["C", 0.5, 0.8333, 0.1204], ["C", 0.5, 0.3333, 0.1204], ["C", 0.6667, 0.6667, 0.1204], ["C", 0.8333, 0.0, 0.1204], ["C", 0.6667, 0.1667, 0.1204], ["C", 0.8333, 0.5, 0.1204], ["C", 0.0, 0.8333, 0.1204], ["C", 0.0, 0.3333, 0.1204], ["Si", 0.1667, 0.6667, 0.1605], ["Si", 0.3333, 0.0, 0.1605], ["Si", 0.1667, 0.1667, 0.1605], ["Si", 0.3333, 0.5, 0.1605], ["Si", 0.5, 0.8333, 0.1605], ["Si", 0.5, 0.3333, 0.1605], ["Si", 0.6667, 0.6667, 0.1605], ["Si", 0.8333, 0.0, 0.1605], ["Si", 0.6667, 0.1667, 0.1605], ["Si", 0.8333, 0.5, 0.1605], ["Si", 0.0, 0.8333, 0.1605], ["Si", 0.0, 0.3333, 0.1605], ["C", 1.0, 0.5, 0.1738], ["C", 0.1667, 0.8333, 0.1738], ["C", 0.0, 0.0, 0.1738], ["C", 0.1667, 0.3333, 0.1738], ["C", 0.3333, 0.6667, 0.1738], ["C", 0.3333, 0.1667, 0.1738], ["C", 0.5, 0.5, 0.1738], ["C", 0.6667, 0.8333, 0.1738], ["C", 0.5, 1.0, 0.1738], ["C", 0.6667, 0.3333, 0.1738], ["C", 0.8333, 0.6667, 0.1738], ["C", 0.8333, 0.1667, 0.1738], ["Si", 1.0, 0.5, 0.214], ["Si", 0.1667, 0.8333, 0.214], ["Si", 0.0, 0.0, 0.214], ["Si", 0.1667, 0.3333, 0.214], ["Si", 0.3333, 0.6667, 0.214], ["Si", 0.3333, 0.1667, 0.214], ["Si", 0.5, 0.5, 0.214], ["Si", 0.6667, 0.8333, 0.214], ["Si", 0.5, 1.0, 0.214], ["Si", 0.6667, 0.3333, 0.214], ["Si", 0.8333, 0.6667, 0.214], ["Si", 0.8333, 0.1667, 0.214], ["C", 0.1667, 0.6667, 0.2275], ["C", 0.3333, 0.0, 0.2275], ["C", 0.1667, 0.1667, 0.2275], ["C", 0.3333, 0.5, 0.2275], ["C", 0.5, 0.8333, 0.2275], ["C", 0.5, 0.3333, 0.2275], ["C", 0.6667, 0.6667, 0.2275], ["C", 0.8333, 0.0, 0.2275], ["C", 0.6667, 0.1667, 0.2275], ["C", 0.8333, 0.5, 0.2275], ["C", 0.0, 0.8333, 0.2275], ["C", 0.0, 0.3333, 0.2275], ["H", 0.1667, 0.6667, 0.2502], ["H", 0.3333, 0.0, 0.2502], ["H", 0.1667, 0.1667, 0.2502], ["H", 0.3333, 0.5, 0.2502], ["H", 0.5, 0.8333, 0.2502], ["H", 0.5, 0.3333, 0.2502], ["H", 0.6667, 0.6667, 0.2502], ["H", 0.8333, 0.0, 0.2502], ["H", 0.6667, 0.1667, 0.2502], ["H", 0.8333, 0.5, 0.2502], ["H", 0.0, 0.8333, 0.2502], ["H", 0.0, 0.3333, 0.2502], ["O", 0.8903, 0.5512, 0.918], ["Sc", 0.6414, 0.8042, 0.9004], ["O", 0.6377, 0.8093, 0.7102], ["O", 0.424, 0.2715, 0.6801], ["O", 0.4913, 0.5101, 0.6182], ["O", 0.2416, 0.764, 0.8337], ["O", 0.9676, 0.2422, 0.7128], ["O", 0.6915, 0.825, 0.9669], ["O", 0.719, 0.5981, 0.8694], ["O", 0.4892, 0.0069, 0.7773], ["O", 0.5937, 0.0412, 0.7064], ["O", 0.5499, 0.3666, 0.9211], ["Si", 0.7774, 0.7223, 0.8464], ["Sc", 0.8258, 0.375, 0.9396], ["Si", 0.2585, 0.1564, 0.8387], ["O", 0.9254, 0.1524, 0.7686], ["O", 0.975, 0.9708, 0.9648], ["O", 0.1075, 0.1595, 0.8353], ["Sc", 0.7033, 0.5648, 0.91], ["Sc", 0.3105, 0.8293, 0.6458], ["O", 0.3368, 0.0132, 0.6643], ["Sc", 0.7844, 0.2506, 0.697], ["O", 0.6491, 0.3349, 0.6156], ["Si", 0.952, 0.0994, 0.6958], ["O", 0.52, 0.0139, 0.9651], ["O", 0.3897, 0.7298, 0.7885], ["Sc", 0.0688, 0.1074, 0.7959], ["Si", 0.5301, 0.8686, 0.7015], ["Sc", 0.1578, 0.019, 0.6462], ["O", 0.3852, 0.7748, 0.7191], ["Si", 0.9912, 0.7, 0.6806], ["O", 0.9575, 0.3457, 0.661], ["Sc", 0.3222, 0.0278, 0.7712], ["O", 0.2165, 0.3301, 0.7828], ["O", 0.8218, 0.0406, 0.6732], ["O", 0.8444, 0.5211, 0.7705], ["O", 0.1047, 0.1327, 0.6811], ["O", 0.0961, 0.5579, 0.7959], ["O", 0.7598, 0.8647, 0.8583], ["Si", 0.016, 0.5951, 0.7698], ["O", 0.1797, 0.1117, 0.7585], ["O", 0.3198, 0.1638, 0.6175], ["O", 0.1114, 0.7736, 0.7651], ["O", 0.6757, 0.6863, 0.6668], ["Sc", 0.6809, 0.03, 0.6426], ["O", 0.3948, 0.3198, 0.8358], ["O", 0.6713, 0.2153, 0.6611], ["O", 0.9934, 0.837, 0.6644], ["O", 0.1283, 0.3117, 0.6162], ["O", 0.6359, 0.9415, 0.9236], ["Sc", 0.8289, 0.4126, 0.64], ["Sc", 0.1942, 0.7402, 0.7221], ["O", 0.8048, 0.1592, 0.9644], ["Sc", 0.3371, 0.5228, 0.9391], ["O", 0.0032, 0.4991, 0.9643], ["O", 0.4467, 0.5535, 0.6901], ["Sc", 0.2726, 0.6596, 0.8738], ["Sc", 0.409, 0.4702, 0.8121], ["O", 0.1549, 0.81, 0.963], ["O", 0.8351, 0.6501, 0.6163], ["O", 0.9131, 0.9073, 0.7738], ["Si", 0.2522, 0.6543, 0.8116], ["Si", 0.322, 0.2973, 0.7581], ["O", 0.239, 0.4711, 0.6581], ["Sc", 0.6541, 0.4372, 0.7488], ["O", 0.8279, 0.6789, 0.9663], ["Sc", 0.1093, 0.669, 0.9311], ["O", 0.6726, 0.5871, 0.7227], ["Sc", 0.291, 0.3482, 0.6877], ["Sc", 0.4871, 0.2031, 0.6444], ["O", 0.6575, 0.3463, 0.9682], ["Sc", 0.4622, 0.6273, 0.6469], ["Si", 0.833, 0.8252, 0.953], ["O", 0.1649, 0.7545, 0.8887], ["O", 0.2478, 0.0677, 0.808], ["Si", 0.5377, 0.8932, 0.7851], ["O", 0.1518, 0.7134, 0.677], ["O", 0.4743, 0.4346, 0.7734], ["O", 0.6212, 0.6769, 0.8255], ["O", 0.8621, 0.544, 0.6716], ["O", 0.6713, 0.8439, 0.6184], ["O", 0.1922, 0.3534, 0.9633], ["O", 0.2608, 0.3492, 0.7304], ["Sc", 0.824, 0.7989, 0.6388], ["O", 0.8173, 0.1742, 0.6156], ["O", 0.2176, 0.5654, 0.9111], ["Si", 0.5083, 0.3352, 0.9533], ["O", 0.2674, 0.962, 0.7278], ["O", 0.4335, 0.2304, 0.747], ["O", 0.6129, 0.9239, 0.8167], ["O", 0.4969, 0.8393, 0.6663], ["O", 0.494, 0.7792, 0.8658], ["O", 0.9907, 0.735, 0.7142], ["Si", 0.0918, 0.4032, 0.6393], ["Si", 0.6153, 0.654, 0.6995], ["O", 0.6717, 0.3067, 0.7199], ["O", 0.3412, 0.6675, 0.965], ["O", 0.6641, 0.9079, 0.7631], ["O", 0.6848, 0.1995, 0.9217], ["O", 0.253, 0.052, 0.8635], ["O", 0.8155, 0.7973, 0.9194], ["O", 0.9073, 0.9859, 0.7241], ["O", 0.1744, 0.8504, 0.6182], ["O", 0.5227, 0.6096, 0.9141], ["O", 0.4973, 0.4748, 0.9668], ["Sc", 0.0818, 0.3443, 0.7499], ["O", 0.9376, 0.7806, 0.8357], ["Si", 0.6553, 0.0709, 0.9429], ["Si", 0.6078, 0.8147, 0.8404], ["Sc", 0.134, 0.8479, 0.8553], ["O", 0.3407, 0.6843, 0.6183], ["O", 0.0701, 0.53, 0.7427], ["O", 0.0281, 0.4926, 0.6173], ["Si", 0.8365, 0.9848, 0.757], ["Sc", 0.0454, 0.9028, 0.7405], ["O", 0.2883, 0.5524, 0.8318], ["Sc", 0.4535, 0.1362, 0.7087], ["O", 0.3688, 0.1899, 0.9651], ["O", 0.994, 0.9853, 0.6177], ["O", 0.498, 0.007, 0.6184]]}, "definitions": "The barrier for holes is the channel's valence edge less the insulator's, and that for electrons is the insulator's conduction edge less the channel's. By our own rule, the glass's valence edge passes over one filled level for every 20 anions, which in oxides usually puts it 0.2 to 0.7 eV under the highest, and with nitrogen can put it further. Its conduction edge passes over up to as many empty levels that are spread over fewer than ten atoms.", "run_times": ["r²SCAN and HSE06 on the channel's crystal (8 atoms): 8 s on 16 vCPUs (Intel Xeon).", "melt, quench and vibrations of the glass with PET-MAD, 6 runs (108 atoms): 976 to 2,361 s each on 4 vCPUs (AMD EPYC, Intel Xeon).", "r²SCAN relaxation of the glass in the DFT code, 6 runs (108 atoms): 105 to 557 s each on 16 vCPUs (AMD EPYC, Intel Xeon).", "levels of the glass in the DFT code, once with HSE06 and twice with dielectric-dependent PBE0, 6 runs (108 atoms): 223 to 431 s each on 16 vCPUs (AMD EPYC).", "melt and quench of the insulator on the channel with PET-MAD, 10 runs (288 atoms): 1,111 to 1,510 s each on 16 vCPUs (AMD EPYC).", "r²SCAN relaxation of the stack in the DFT code, 10 runs (384 atoms): 168 to 946 s each on 16 vCPUs (AMD EPYC, Intel Xeon)."]}